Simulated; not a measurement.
{"formula": "NbVAl", "space_group": "Imma", "property": "magnetic moments under pressure", "method": {"name": "r²SCAN, from cells of slightly less and more volume with the shape and atoms relaxed, at 0 K", "program": "dft", "known_error": "In our tests of r²SCAN on three strongly magnetic metals, the net moment's fall with pressure was within 12% of the measured one in two of them, but three times too small in YFe₂, and in 29 crystals whose d ln m/d ln V was 1 or more, another meta-GGA found no magnetic order in half, and typically differed by a factor of two in the rest."}, "caution": "The crystal's structure or ground state is in some doubt; see the notes after the results.", "values": {"log_moment_slope_with_log_volume": 7.58, "hydrostatic_bulk_modulus_GPa": 152}, "structure": {"cell": {"a": 4.91, "b": 5.168, "c": 7.401}, "sites": [["Nb", "4e", 0, 0.25, 0.6307], ["V", "4c", 0.25, 0.25, 0.25], ["Al", "4a", 0, 0, 0]], "relaxed_in": "r²SCAN", "starting_structure": "a calculated one from the Alexandria database"}, "ground_state": {"method": "r²SCAN", "program": "dft", "energy_above_hull_meV_per_atom": 107, "magnetic_order": "antiferromagnetic"}, "notes_on_the_results": {"notes": ["With 2% less and more volume (steps of 0.02 in ln V), and the shape and atoms relaxed, in the same magnetic order, the pressure changes by +3.18 and −2.92 GPa, which is a bulk modulus of 152 GPa. Each 1% of volume changes a by 0.39%, b by 0.28% and c by 0.33%.", "The integral of the spin density's size, which is 0.36 μB per atom, changes by −15.86% when squeezed and by +14.47% when stretched, so d ln m/d ln V is 7.58.", "The remaining notes are on the crystal's structure and ground state.", "Only some starts reach its moments, and DFT often gives such a metal moments that the real one lacks, so this one's may not be real."]}, "run_times": {"this_property": ["r²SCAN relaxation in a fixed cell, 8 runs (12 atoms, 480 k-points, spin-polarised): from 25 s (1 step) to 68 s (3 steps) on 16 vCPUs, summing to 5.0 min."]}}